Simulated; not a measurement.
{"formula": "AgIn", "space_group": "P2_1/m", "property": "electric field gradients and quadrupole couplings", "method": {"name": "r²SCAN", "program": "dft", "known_error": "In our tests on 74 crystals, 83 quadrupole couplings of various elements lay typically 10% from the measured ones, and within 25% four times in five, though small ones can be far off."}, "notes": ["The gradients are for atoms at rest. Vzz is the tensor's principal value of largest size. A coupling is the size of eQVzz/h, for the isotope's tabulated quadrupole moment Q (Stone, IAEA, INDC(NDS)-0833, 2021).", "Spin–orbit coupling is left out, which can move the gradients at and beside In. In our tests it moved some heavy elements' by next to nothing, and Bi's in Bi₂Se₃ by over half."], "caution": "Some of these results are doubtful; see the notes after them.", "structure": {"cell": {"a": 3.407, "b": 4.583, "c": 5.513, "beta": 103.31}, "sites": [["Ag", "2e", 0.0821, 0.25, 0.1567], ["In", "2e", 0.3824, 0.25, 0.6876]], "relaxed_in": "r²SCAN", "starting_structure": "a calculated one from the Alexandria database"}, "values": {"sites": {"Ag": {"Vzz_1e21_V_per_m2": 5.54, "asymmetry": 0.03}, "In": {"Vzz_1e21_V_per_m2": 3.77, "asymmetry": 0.72, "Vzz_axis": "along a", "isotope": "115In", "quadrupole_coupling_size_MHz": 70.3, "highest_NQR_line_MHz": 11.2}}}, "ground_state": {"method": "r²SCAN", "program": "dft", "energy_above_hull_meV_per_atom": 41, "magnetic_order": "none"}, "notes_on_the_results": {"notes": ["By Löwdin's projections, In's p orbital along the axis of Vzz holds 0.67 electrons, and the two across it 0.75 each on average. These counts move charge from anions to cations, so they compare only between sites with like neighbours, and to about 0.03 electron. In our tests an imbalance of under 0.2 electron followed the gradient poorly.", "At Ag, a coarser mesh of k-points may change the gradient by up to a quarter, or by 0.04 × 10²¹ V/m² where it is small.", "The remaining notes are on the crystal's structure and ground state.", "Another structure of this formula, one from Alexandria in space group Pnma, lies 6 meV per atom below the crystal."]}, "run_times": {"this_property": ["r²SCAN single point with electric field gradients, 2 runs (4 atoms): 22 s (4,752 k-points) and 41 s (12,168 k-points) on 16 vCPUs (AMD EPYC).", "r²SCAN single point (4 atoms, 2,520 k-points): 19 s on 16 vCPUs (AMD EPYC).", "Together these used 22 vCPU-minutes."]}}